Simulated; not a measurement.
{"formula": "Ca5Pt2", "space_group": "C2/c", "property": "phonon spectrum", "method": {"name": "harmonic phonons by finite displacements in r²SCAN", "program": "The DFT code for the forces and phonopy 4.13 for the interpolation, with our own scripts for the force constants and sums", "known_error": "In our tests on crystals that r²SCAN makes metals without moments, the entropy at 298 K was typically 2% from the measured one and at worst 13% too low (13 crystals), the highest optical frequency at Γ, without any longitudinal shift, typically 4% and at worst 14% (14), and the zone's boundary wasn't tested."}, "notes": ["The force constants are from frozen waves at 6 distinct wavevectors, on a superlattice that is at least 13 Å across.", "The electrons are smeared by 0.15 eV, which weakens any anomaly that comes from the Fermi surface.", "The sums over the modes are given whether or not the crystal survives to each temperature, and leave out anharmonicity, thermal expansion and the electrons' part.", "The k-points can move a metal's low modes far: in our tests a denser mesh raised one by half in one metal, and made a large imaginary one real in another.", "An instability that the Fermi surface causes between the calculated wavevectors could be missed, as could a weak one to a uniform strain.", "The Debye temperature is that of a Debye spectrum with the same mean frequency, and can lie far from the usual one, which rests on the sound waves.", "The dispersion's lines are in the reciprocal axes of the conventional cell, and run from Γ up to the wave that doubles the primitive cell. A point with * is interpolated, which is least sure for the lowest branches, and can make a real mode imaginary.", "Wavevectors q are in the reciprocal axes of the conventional cell.", "The values leave out spin–orbit coupling."], "structure": {"cell": {"a": 16.141, "b": 6.672, "c": 7.614, "beta": 97.49}, "sites": [["Ca", "4e", 0, 0.0713, 0.25], ["Ca", "8f", 0.0891, 0.3935, 0.9173], ["Ca", "8f", 0.2169, 0.078, 0.3223], ["Pt", "8f", 0.111, 0.2142, 0.5838]], "relaxed_in": "r²SCAN", "starting_structure": "a calculated one from the Materials Project"}, "values": {"has_imaginary_modes": false, "highest_frequency_cm-1": 233, "optical_frequencies_at_gamma_cm-1": [49, 50, 60, 62, 67, 72, 74, 78, 78, 80, 89, 101, 105, 110, 112, 118, 119, 123, 129, 136, 137, 148, 156, 157, 159, 159, 166, 169, 177, 178, 183, 184, 189, 192, 200, 210, 214, 220, 229], "frequencies_at_zone_boundary_cm-1": {"q = (1, 0, 0)": [31, 36, 40, 47, 49, 51, 56, 56, 67, 72, 74, 78, 83, 102, 102, 106, 110, 112, 113, 118, 125, 129, 139, 140, 143, 149, 152, 153, 159, 163, 165, 173, 179, 181, 184, 194, 196, 207, 211, 213, 216, 229], "q = (1/2, 1/2, 1/2)": [36, 39, 43, 49, 49, 53, 53, 60, 67, 70, 72, 81, 86, 98, 104, 108, 111, 113, 119, 126, 126, 131, 136, 140, 140, 151, 154, 159, 162, 164, 171, 172, 179, 180, 187, 193, 194, 198, 212, 216, 217, 224], "q = (1, 0, 1/2)": [36, 36, 52, 52, 54, 54, 62, 62, 65, 65, 69, 69, 85, 85, 104, 104, 110, 110, 120, 120, 130, 130, 142, 142, 147, 147, 152, 152, 159, 159, 173, 173, 180, 180, 189, 189, 204, 204, 210, 210, 219, 219], "q = (1/2, 1/2, 0)": [36, 42, 42, 48, 53, 54, 56, 61, 62, 64, 72, 79, 80, 100, 107, 109, 118, 118, 121, 125, 127, 130, 136, 136, 145, 146, 146, 151, 158, 163, 166, 171, 175, 183, 186, 197, 201, 204, 207, 207, 224, 232], "q = (0, 0, 1/2)": [41, 41, 47, 47, 57, 57, 64, 64, 69, 69, 74, 74, 89, 89, 103, 103, 109, 109, 115, 115, 130, 130, 147, 147, 147, 147, 154, 154, 160, 160, 173, 173, 177, 177, 189, 189, 197, 197, 204, 204, 229, 229]}, "dispersion_cm-1": {"(ζ, 0, 0)": {"ζ = 0": [0, 0, 0, 49, 50, 60, 62, 67, 72, 74, 78, 78, 80, 89, 101, 105, 110, 111, 118, 119, 123, 129, 136, 137, 148, 156, 157, 159, 159, 166, 169, 177, 178, 183, 184, 189, 192, 200, 210, 214, 220, 229], "ζ = 1/2*": [18, 23, 32, 44, 54, 58, 59, 63, 68, 74, 76, 78, 82, 94, 100, 108, 110, 112, 117, 121, 124, 125, 132, 134, 146, 149, 159, 161, 162, 168, 169, 172, 178, 181, 182, 190, 196, 202, 211, 214, 217, 230], "ζ = 1": [31, 36, 40, 47, 49, 51, 56, 56, 67, 72, 74, 78, 83, 102, 102, 106, 110, 112, 113, 118, 125, 129, 139, 140, 143, 149, 152, 153, 159, 163, 165, 173, 179, 181, 184, 194, 196, 207, 211, 213, 216, 229]}, "(0, ζ, 0)": {"ζ = 0": [0, 0, 0, 49, 50, 60, 62, 67, 72, 74, 78, 78, 80, 89, 101, 105, 110, 111, 118, 119, 123, 129, 136, 137, 148, 156, 157, 159, 159, 166, 169, 177, 178, 183, 184, 189, 192, 200, 210, 214, 220, 229], "ζ = 1/2*": [37, 41, 41, 49, 52, 55, 57, 58, 64, 67, 67, 78, 81, 97, 111, 113, 115, 116, 121, 124, 130, 131, 134, 141, 143, 144, 150, 153, 156, 158, 166, 169, 173, 182, 193, 197, 199, 202, 206, 210, 223, 233], "ζ = 1": [31, 36, 40, 47, 49, 51, 56, 56, 67, 72, 74, 78, 83, 102, 102, 106, 110, 112, 113, 118, 125, 129, 139, 140, 143, 149, 152, 153, 159, 163, 165, 173, 179, 181, 184, 194, 196, 207, 211, 213, 216, 229]}, "(0, 0, ζ)": {"ζ = 0": [0, 0, 0, 49, 50, 60, 62, 67, 72, 74, 78, 78, 80, 89, 101, 105, 110, 111, 118, 119, 123, 129, 136, 137, 148, 156, 157, 159, 159, 166, 169, 177, 178, 183, 184, 189, 192, 200, 210, 214, 220, 229], "ζ = 1/4*": [24, 25, 39, 49, 52, 61, 62, 63, 71, 74, 76, 78, 81, 93, 98, 106, 109, 110, 118, 119, 123, 128, 139, 144, 150, 154, 154, 157, 158, 165, 171, 176, 177, 181, 182, 194, 195, 197, 203, 213, 222, 231], "ζ = 1/2": [41, 41, 47, 47, 57, 57, 64, 64, 69, 69, 74, 74, 89, 89, 103, 103, 109, 109, 115, 115, 130, 130, 147, 147, 147, 147, 154, 154, 160, 160, 173, 173, 177, 177, 189, 189, 197, 197, 204, 204, 229, 229]}}, "density_of_states": {"bin_width_cm-1": 20, "percent_of_modes": [0, 4, 13, 11, 5, 11, 11, 12, 11, 10, 7, 4]}, "mean_frequency_cm-1": 127, "mean_frequency_by_element_cm-1": {"Ca": 151, "Pt": 67}, "debye_temperature_of_the_mean_frequency_K": 243, "widest_gap_cm-1": 0, "zero_point_energy_meV_per_atom": 23.6, "vibrational_free_energy_meV_per_atom": {"50 K": 22, "100 K": 16, "200 K": -9, "298 K": -46, "600 K": -203, "1000 K": -472}, "vibrational_entropy_J_per_K_mol_atoms": {"50 K": 6.4, "100 K": 16.7, "200 K": 31.3, "298 K": 40.8, "600 K": 57.9, "1000 K": 70.5}, "isochoric_heat_capacity_J_per_K_mol_atoms": {"50 K": 10.5, "100 K": 18.7, "200 K": 23.0, "298 K": 24.0, "600 K": 24.7, "1000 K": 24.9}, "isochoric_specific_heat_at_298_K_J_per_g_K": 0.285, "mean_on_site_force_constant_N_per_m": {"Ca": 59, "Pt": 63}, "rms_displacement_along_one_axis_at_298_K_Å": {"Ca": 0.121, "Pt": 0.117}, "rms_displacement_along_one_axis_at_0_K_Å": {"Ca": 0.057, "Pt": 0.039}, "rms_displacement_by_axis_at_298_K_Å": {"Ca": {"a": 0.121, "b": 0.124, "c": 0.119}, "Pt": {"a": 0.127, "b": 0.121, "c": 0.101}}}, "ground_state": {"method": "r²SCAN", "program": "dft", "energy_above_hull_meV_per_atom": 0, "magnetic_order": "none"}, "notes_on_the_results": {"notes": ["The zone's boundary is listed only where a wave doubles the cell. The softest mode there has 74% of its kinetic energy on Pt and 26% on Ca.", "The spectrum has no gap wider than 6 cm⁻¹."]}, "run_times": {"this_property": ["r²SCAN single point, 98 runs: from 26 s (14 atoms, 256 k-points) to 5.7 min (28 atoms, 128 k-points) on 16 vCPUs, summing to 3.1 h.", "phonopy, phonon spectrum and thermal properties from given force constants (14 atoms): 1 s on 4 vCPUs (AMD EPYC).", "phonopy, phonon density of states from given force constants (14 atoms): 2 s on 4 vCPUs (AMD EPYC).", "phonopy, phonon dispersion from given force constants (14 atoms): 1 s on 4 vCPUs (AMD EPYC).", "Together these used 50 vCPU-hours."]}}